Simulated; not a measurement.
{"what": "the F 1s, Ti 2p, Hf 4f and O 1s XPS lines at a defect", "defect": "F in place of O", "place": "1.4 Å from the electrode's outer plane at interface 2", "stack": "orthorhombic Hf₀.₅Zr₀.₅O₂ between TiN(111) electrodes", "series": ["XPS lines: F in place of O, in a stack of orthorhombic Hf₀.₅Zr₀.₅O₂ between TiN(111) electrodes, by its depth", "XPS lines: Impurities in place of O at interface 2, in a stack of orthorhombic Hf₀.₅Zr₀.₅O₂ between TiN(111) electrodes, by the element", "XPS lines: F in place of O at the interface, for orthorhombic Hf₀.₅Zr₀.₅O₂ between electrodes, by the electrode"], "model": "The clean cell has 356 atoms and an area of 160 Å², with sides of 15.2 and 10.5 Å. It repeats the electrode and the oxide with no vacuum, so it's a shorted capacitor with two interfaces, whose outer planes of metal are 17.9 Å apart. The electrode is 7 atomic planes of rock-salt TiN(111), ending in Ti. It's strained by +1.6% and +1.3% in the plane, to fit the oxide, which has r²SCAN's lattice. The oxide has its exact formula, with no further oxygen for the electrode. Its interior is polarised across the layers, from interface 2 towards interface 1, and its planes of Hf and Zr alternate. From interface 1 to 2, its planes of 12 cations have 12, 24, 24, 24, 24, 24 and 12 O atoms before, between and after them. The learned potential PET-MAD annealed its faces from 2200 K, with springs that kept the electrode whole and the layers from mixing. r²SCAN took the lowest of 3 such stacks, tried 28 local disturbances on it (none of the last round lowered it by over 0.06 eV), and relaxed its atoms and period. It is one model, and a real interface has many structures.", "method": "XPS binding energies by ΔSCF in VASP 6.6.1, with plane waves to 420 eV and PAW potentials, in the meta-GGA r²SCAN, the meta-GGA LAK and the GGA PBEsol, each self-consistent. A binding energy is the total energy with one core electron taken from one atom, less the ground state's, with the atoms held. The valence electrons relax about the hole. The hole is spherical and has no spin, and the other core electrons are frozen, so there are no multiplets, spin–orbit splittings, satellites or widths. The structures were relaxed beforehand in our DFT code's r²SCAN. The runs have the one k-point (¼, ¼, 0), 0.2 eV of Gaussian smearing and no spin. The electron goes to the Fermi level, so the cell stays neutral. The hole's periodic images are removed by this study's own model of a Gaussian charge between grounded plates, with the oxide's calculated optical permittivity. The metal's electrons screen the hole, partly on its own atom, whose gain is counted in the bands within about 1 eV of the Fermi level. Holes are made only in the metal and within about 5.5 Å of it, since in so small a cell a further one and its images can pull the oxide's conduction band down to the Fermi level. The defect has the lowest form that a search found near its site, from starts that were built by rule or proposed by learned potentials. It's named as it was built, and its bonds show what it became. Only a few of the added and near atoms have a hole. Most near ones were picked for a bond to an added atom or for the largest change of their potential in our DFT code, so they aren't typical. The Fermi level sets its charge. Its own images are removed by that model too, with the static permittivity and a charge that is fitted to the far atoms' levels. The PAW files are F, Hf_sv_GW, N, O, Ti_sv and Zr_sv. Where mixing didn't settle, a run went on by direct minimisation, and any error from FEXCP is that first try's.", "known_errors": "Against measurements, this study's HSE06 values (r²SCAN's at metals) were off on average by 0.32 eV (28.4%) in 55 shifts of atoms at interfaces or defects (with the right sign in 50 of the 51 of 0.3 eV or more), 0.33 eV (12.1%) in 16 shifts between layers (with the right sign in 16 of the 16 of 0.3 eV or more) and 0.42 eV (42% of a typical shift of 1 eV) in 38 lines counted from another element's or from a metal's Fermi level. Our marks are 25% with nine right signs in ten for each of the first two groups, and 0.5 eV for the third. By those, the first misses. Without GeO₂'s values, whose miss led us to change Ge's PAW file, the first group was 0.29 eV (26.6%) off, and the first misses. 49 more measured values have no calculated one. A measured peak's assignment to a bonding is itself often inferred, and some were measured on another shell, as Ga's and Ge's 3d. Of the shifts in the first two groups, O's 12 were 0.50 eV (32.1%) off. As a test of the frozen core, HSE06's shifts between gas molecules were set against all-electron ΔSCF in PySCF: F 1s was, on average over 9 shifts, 0.05 eV (3%) off, mostly too large; Ti 2p was, in one shift, 0.29 eV (7%) too large; Hf 4f was, on average over 3 shifts, 0.29 eV (21%) too large; O 1s was, on average over 15 shifts, 0.02 eV (1%) off. The oxide's binding energies include this model's interface dipole, and are probably too high: against 18 measurements, such stacks' barriers for electrons in our DFT code's HSE06 were 0.8 eV off on average (25%) with oxidised interfaces and 1.3 eV (42%) with stoichiometric ones, mostly too low. In r²SCAN, in two stacks on Ru, a 4 × 4 mesh of k-points lowered the metal's line by 0.12 to 0.13 eV, which can be most of a metal atom's shift, and six of the oxide's by up to 0.06 eV (6% of a shift of 1 eV). In four stacks, twice the area moved eight of the oxide's lines by −0.07 to +0.12 eV. It raised most those whose hole draws part of an electron into the oxide, as happens where the barrier is low. ", "notes": ["With the defect, F357 lies 2.9 Å from the site of O355, on which it was put.", "No value is given where the hole and its periodic images pull an empty level of the oxide down to the Fermi level, and so draw electrons from the metal, which sudden photoemission need not do. That is so in r²SCAN, LAK and PBEsol for Hf196 in the clean stack, Hf192 in the clean stack, Hf189 in the clean stack and O173 in the clean stack.", "A hole within 3.5 Å of the metal can take much of an electron from it. Its value is then that of this well-screened state, which lies up to about 1 eV under the poorly screened one, may hold only part of the line's intensity, and doesn't count in a mean line. That is so in r²SCAN, LAK and PBEsol for Hf339 in the clean stack and Hf339 with the defect.", "With spin, our DFT code's r²SCAN gives some of the clean stack's atoms moments of up to 0.3 μB, which these runs lack."], "conventions": "A shift is positive where the binding energy is higher, and counts from a layer's mean line in the clean stack: Ti 2p from that of the electrode and Hf 4f and O 1s from that of the orthorhombic Hf₀.₅Zr₀.₅O₂. A mean line is that of the layer's regular inner atoms, with their mean initial state and the mean screening of up to three of them. In the oxide they are those 3 to 5.5 Å from the metal, which screens them more than it would a thick film, and so unevenly that this zero is uncertain by a few tenths of an eV. A shift's initial-state part is that of the core's Kohn–Sham level in the ground state, and its final-state part is the rest, which comes from how the hole is screened. Each binding energy is calculated as a difference from the same line in a gas, and put on an absolute scale by the measured F 1s at 694.23 eV in HF (as given in Huang, J. Chem. Theory Comput., 20, 7990, 2024), Ti 2p₃/₂ at 465.4 eV in TiCl₄ (as given in Kahk, Faraday Discuss., 236, 364, 2022) and O 1s at 539.9 eV in H₂O (as given in Huang, J. Chem. Theory Comput., 20, 7990, 2024). A shift uses no measured value. Bader charges are our DFT code's, in r²SCAN, without the hole. Atoms keep their numbers in the clean stack. A depth counts from the plane that divides two layers, which an interface's own atoms can lie on either side of. Added atoms follow the last. A change is an atom's binding energy with the defect, less its own in the clean stack. Places in Å count from the defect's centre, with z across the layers.", "mean_lines_of_the_clean_stack": [{"line": "Ti 2p", "layer": "electrode", "inner_atoms": 40, "of_which_a_hole_counts_in_the_mean": 1, "shift_eV": "the zero", "Ti 2p₃/₂ binding energy from the Fermi level, eV": {"r²SCAN": 455.11, "LAK": 454.98, "PBEsol": 455.56}, "standard_deviation_of_their_initial_state_shifts_in_PBEsol_eV": 0.06}, {"line": "Hf 4f", "layer": "orthorhombic Hf₀.₅Zr₀.₅O₂", "inner_atoms": 12, "of_which_a_hole_counts_in_the_mean": 0, "shift_eV": "the zero", "standard_deviation_of_their_initial_state_shifts_in_PBEsol_eV": 0.25}, {"line": "O 1s", "layer": "orthorhombic Hf₀.₅Zr₀.₅O₂", "inner_atoms": 48, "of_which_a_hole_counts_in_the_mean": 2, "shift_eV": "the zero", "O 1s binding energy from the Fermi level, eV": {"r²SCAN": 531.57, "LAK": 531.51, "PBEsol": 531.63}, "standard_deviation_of_their_initial_state_shifts_in_PBEsol_eV": 0.22, "part of the line that is screening by the other layers, in the continuum model, eV": -0.34}], "the_same_atoms_in_the_clean_stack": [{"atom": "Ti20", "place": "in the electrode's outer plane at interface 2", "bonds_angstrom": {"N38": 2.062, "N22": 2.104, "N40": 2.116, "O354": 2.121, "O355": 2.186}, "bader_charge": 1.54, "Ti 2p shift, eV": {"r²SCAN": -0.11, "LAK": -0.08, "PBEsol": -0.14}, "parts_of_PBEsol's_shift_eV": {"initial_state": -0.02, "final_state": -0.12}, "Ti 2p₃/₂ binding energy from the Fermi level, eV": {"r²SCAN": 455.01, "LAK": 454.9, "PBEsol": 455.42}}, {"atom": "Hf339", "place": "2.7 Å into the orthorhombic Hf₀.₅Zr₀.₅O₂ from the electrode's outer plane at interface 2", "bonds_angstrom": {"O326": 2.041, "O319": 2.152, "O325": 2.154, "O355": 2.159, "O315": 2.197, "O352": 2.44}, "bader_charge": 2.18, "Hf 4f binding energy from the Fermi level, less that of gaseous HfF₄ from the vacuum, eV": {"r²SCAN": -8.91, "LAK": -8.79, "PBEsol": -8.77}, "its_gain_of_electrons_with_the_hole_in_r²SCAN": 0.74}, {"atom": "O329", "place": "3.5 Å into the orthorhombic Hf₀.₅Zr₀.₅O₂ from the electrode's outer plane at interface 2", "bonds_angstrom": {"Hf341": 2.024, "Hf343": 2.064, "Zr305": 2.142}, "bond_angles_degrees": [107, 125, 128], "bader_charge": -1.35, "O 1s shift, eV": {"r²SCAN": -0.29, "LAK": -0.28, "PBEsol": -0.28}, "parts_of_PBEsol's_shift_eV": {"initial_state": -0.29, "final_state": 0.01}, "O 1s binding energy from the Fermi level, eV": {"r²SCAN": 531.28, "LAK": 531.23, "PBEsol": 531.35}, "its_gain_of_electrons_with_the_hole_in_r²SCAN": 0.0}], "with_the_defect": [{"place": "1.4 Å outside the electrode's outer plane at interface 2", "new_bonds_angstrom": {"Ti1–F357": 2.24, "Ti5–F357": 2.16, "Hf341–F357": 2.36, "Hf343–F357": 2.35}, "atoms_with_a_hole": [{"atom": "F357", "which": "added", "place": "1.4 Å outside the electrode's outer plane at interface 2", "bonds_angstrom": {"Ti5": 2.159, "Ti1": 2.235, "Hf343": 2.348, "Hf341": 2.365}, "bader_charge": -0.86, "F 1s binding energy from the Fermi level, eV": {"r²SCAN": 686.27, "LAK": 686.37, "PBEsol": 686.13}}, {"atom": "Ti20", "which": "4.1 Å from the defect's centre", "place": "in the electrode's outer plane at interface 2", "bonds_angstrom": {"N22": 2.073, "N40": 2.101, "N38": 2.108, "O354": 2.147}, "bader_charge": 1.36, "Ti 2p shift, eV": {"r²SCAN": -0.29, "LAK": -0.24, "PBEsol": -0.34}, "parts_of_PBEsol's_shift_eV": {"initial_state": -0.26, "final_state": -0.08}, "Ti 2p₃/₂ binding energy from the Fermi level, eV": {"r²SCAN": 454.82, "LAK": 454.74, "PBEsol": 455.22}, "change_eV": {"r²SCAN": -0.18, "LAK": -0.16, "PBEsol": -0.2}, "parts_of_PBEsol's_change_eV": {"initial_state": -0.24, "final_state": 0.04}}, {"atom": "Hf339", "which": "3.8 Å from the defect's centre", "place": "2.7 Å into the orthorhombic Hf₀.₅Zr₀.₅O₂ from the electrode's outer plane at interface 2", "bonds_angstrom": {"O326": 2.05, "O325": 2.124, "O319": 2.127, "O315": 2.218, "O352": 2.416, "Ti17": 3.028}, "bader_charge": 1.83, "Hf 4f binding energy from the Fermi level, less that of gaseous HfF₄ from the vacuum, eV": {"r²SCAN": -9.17, "LAK": -9.06, "PBEsol": -8.99}, "its_gain_of_electrons_with_the_hole_in_r²SCAN": 0.68, "change_eV": {"r²SCAN": -0.26, "LAK": -0.26, "PBEsol": -0.22}, "parts_of_PBEsol's_change_eV": {"initial_state": -0.15, "final_state": -0.07}}, {"atom": "O329", "which": "2.4 Å from the defect's centre", "place": "3.6 Å into the orthorhombic Hf₀.₅Zr₀.₅O₂ from the electrode's outer plane at interface 2", "bonds_angstrom": {"Hf341": 2.062, "Zr305": 2.069, "Hf343": 2.109}, "bond_angles_degrees": [109, 125, 126], "bader_charge": -1.32, "O 1s shift, eV": {"r²SCAN": -0.39, "LAK": -0.36, "PBEsol": -0.38}, "parts_of_PBEsol's_shift_eV": {"initial_state": -0.49, "final_state": 0.11}, "O 1s binding energy from the Fermi level, eV": {"r²SCAN": 531.18, "LAK": 531.15, "PBEsol": 531.24}, "its_gain_of_electrons_with_the_hole_in_r²SCAN": 0.0, "change_eV": {"r²SCAN": -0.1, "LAK": -0.08, "PBEsol": -0.1}, "parts_of_PBEsol's_change_eV": {"initial_state": -0.2, "final_state": 0.1}}], "near_atoms_angstrom": {"F357": [0.0, 0.0, 0.0], "Ti5": [1.45, 0.42, 1.54], "Ti1": [-1.72, 0.44, 1.36], "Hf343": [1.61, 0.98, -1.4], "Hf341": [-1.01, -1.65, -1.36], "O329": [0.63, -0.72, -2.18], "O345": [1.42, 2.12, 0.27], "O352": [-1.71, 2.14, 0.04], "Ti4": [-0.19, -2.36, 1.44], "N23": [-0.16, 1.24, 2.54], "O347": [2.82, -0.42, 0.06], "O330": [0.05, 2.01, -2.18], "O319": [-1.96, -0.05, -2.42], "N26": [1.33, -1.39, 2.53], "N22": [-1.65, -1.38, 2.5], "Ti2": [-0.14, 2.97, 1.46], "O346": [1.4, -3.13, 0.26], "Hf339": [-3.39, 1.05, -1.3], "Ti20": [-3.12, -2.25, 1.33]}, "PBEsol's initial-state changes of the near atoms' lines, with no hole, eV": {"Ti5 2p": 0.17, "Ti1 2p": -0.11, "Hf343 4f": 0.28, "Hf341 4f": -0.06, "O329 1s": -0.2, "O345 1s": -0.06, "O352 1s": 0.06, "Ti4 2p": -0.01, "N23 1s": 0.06, "O347 1s": 0.01, "O330 1s": 0.04, "O319 1s": 0.05, "N26 1s": 0.02, "N22 1s": 0.04, "Ti2 2p": -0.01, "O346 1s": 0.05}}], "agreement_of_the_functionals_on_the_changes": {"margin": 0.1, "all methods": {"on_each_atom's_sign": {"agree": 2, "disagree": 0, "too_close_to_tell": 1}, "on_each_pair's_order": {"agree": 1, "disagree": 0, "too_close_to_tell": 2}}, "LAK against r²SCAN": {"on_each_atom's_sign": {"agree": 2, "disagree": 0, "too_close_to_tell": 1}, "on_each_pair's_order": {"agree": 1, "disagree": 0, "too_close_to_tell": 2}, "mean_difference": 0.0133, "mean_absolute_difference_as_percent_of_the_mean_size": 7.4, "mean_absolute_difference_in_changes_between_atoms_as_percent_of_their_mean_size": 12.5}, "PBEsol against r²SCAN": {"on_each_atom's_sign": {"agree": 2, "disagree": 0, "too_close_to_tell": 1}, "on_each_pair's_order": {"agree": 1, "disagree": 0, "too_close_to_tell": 2}, "mean_difference": 0.00667, "mean_absolute_difference_as_percent_of_the_mean_size": 11.1, "mean_absolute_difference_in_changes_between_atoms_as_percent_of_their_mean_size": 37.5}}, "median minutes for one hole on 32 CPUs, with each functional starting from the last one's orbitals": {"PBEsol": 25.1, "r²SCAN": 18.8, "LAK": 26.6}, "run_times": ["single points of the ground state in VASP, in PBEsol, then r²SCAN, then LAK, 2 runs (356 atoms): 3,199 to 5,286 s each on 32 vCPUs (AMD EPYC).", "single points with a core hole in VASP, in PBEsol, then r²SCAN, then LAK, 14 runs (356 atoms): 2,815 to 6,978 s each on 32 vCPUs (AMD EPYC, Intel Xeon)."]}